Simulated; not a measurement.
{"formula": "La2EuPt3Pb3", "space_group": "Amm2", "property": "magnetic ground state among collinear orders", "method": {"name": "r²SCAN", "program": "dft", "known_error": "On compounds whose moments are Eu's in our tests, it told rightly whether a magnet has a net moment or is an antiferromagnet in 40 of 65, gave a net moment to 25 of the 51 antiferromagnets, and gave moments to all 6 that have no magnetic order. Its competing phases and elements may have used any of our builds. Put on one zero, their energies agreed within 0.13 meV per atom in nine of ten, but about one magnetic run in fifty ended in another state."}, "notes": ["The moments are spins alone, and a site's is that within a sphere whose radius is about 0.4 of its atom's shortest bond.", "The values with spin–orbit coupling rest on a further run, with no atom moved and the spins started along c. All the others leave it out.", "r²SCAN puts Eu's filled 4f levels too high, which narrows the gap of a compound of divalent Eu or closes it, and its volume can be 5% too small.", "r²SCAN can choose the wrong magnetic order in a metal."], "caution": "Some of these results are doubtful; see the notes after them.", "values": {"magnetic_order": "antiferromagnetic", "kind_of_order_is_decided_in_this_method": true, "net_moment_μB_per_formula_unit": 0.0, "site_moments_μB": {"Eu": [6.8, -6.8]}, "with_spin_orbit": {"sizes_of_spin_moments_μB": {"Eu": 6.75}}, "without_it_on_the_same_k_points": {"sizes_of_spin_moments_μB": {"Eu": 6.8}}, "list_of_orders": [{"order": "the ground state's order (spins opposed in all of the Eu–Eu pairs at 4.19 Å, all at 7.81 Å and half at 7.84 Å)", "energy_meV_per_magnetic_atom": -4.6}, {"order": "spins opposed in none of the Eu–Eu pairs at 4.19 Å, none at 7.81 Å and all at 7.84 Å", "energy_meV_per_magnetic_atom": -2.8}, {"order": "spins opposed in none of the Eu–Eu pairs at 4.19 Å, all at 7.81 Å and half at 7.84 Å", "energy_meV_per_magnetic_atom": -1.9}, {"order": "spins opposed in all of the Eu–Eu pairs at 4.19 Å, none at 7.81 Å and all at 7.84 Å", "energy_meV_per_magnetic_atom": -1.6}, {"order": "parallel spins", "energy_meV_per_magnetic_atom": 0}]}, "structure": {"cell": {"a": 4.194, "b": 13.59, "c": 7.812}, "sites": [["La", "4d", 0, 0.2065, 0], ["Eu", "2a", 0, 0, 0.384], ["Pt", "2a", 0, 0, 0.8008], ["Pt", "4e", 0.5, 0.1717, 0.2888], ["Pb", "2b", 0.5, 0, 0.0538], ["Pb", "4e", 0.5, 0.124, 0.6634]], "relaxed_in": "r²SCAN", "starting_structure": "a calculated one from the Open Quantum Materials Database"}, "ground_state": {"method": "r²SCAN", "program": "dft", "energy_above_hull_meV_per_atom": 0}, "notes_on_the_results": {"notes": ["By their coarse meshes of k-points, the list's energies can be several meV off.", "Spins are opposed in all of the Eu–Eu pairs at 4.19 Å. The spins form alternating (111) layers, 3.6 Å apart.", "This is the lowest state found from six collinear starts. The list's distances and energies, per Eu, are from rougher runs with fewer k-points, on the structure relaxed from parallel spins. With the full k-points, and relaxed only where that promised a gain, this state lies 4.2 meV per Eu below parallel spins. Relaxing this order promised next to no gain, so its structure is the one to which the parallel start relaxed. The list leaves out further states, from −0.5 up."]}}